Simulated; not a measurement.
{"formula": "TlSe", "space_group": "I4/mcm", "property": "an insulator's gap by self-consistent GW, the same whatever the starting functional", "method": {"name": "QSGW, starting from the crystal as relaxed in r²SCAN+rVV10", "program": "VASP 6.6.1; our DFT code", "as_run": ["QSGW, by VASP on top of our DFT code's G₀W₀, on the structure that r²SCAN+rVV10 relaxed in our DFT code, without spin–orbit coupling or phonons. Starting from HSE06, the levels and orbitals are iterated in both G and the screening."], "by_quantity": ["band gap, least direct gap: QSGW"], "in_general": "Quasiparticle self-consistent GW iterates the levels and orbitals until they reproduce themselves, so it doesn't depend on the starting functional. Its screening lacks the attraction between electrons and holes and is too weak, so its gaps were 0.55 eV wider than measured ones on average over 154 crystals (Großmann and colleagues, 2025). Spin–orbit coupling and phonons, which both narrow gaps, are left out. Our DFT code calculates the first step and VASP the further cycles. Our own scripts extrapolate the first step in plane waves and k-points, add the cycles' change, corrected for their coarse mesh, and interpolate onto denser bands."}, "notes": ["QSGW, by VASP on top of our DFT code's G₀W₀, on the structure that r²SCAN+rVV10 relaxed in our DFT code, without spin–orbit coupling or phonons. Starting from HSE06, the levels and orbitals are iterated in both G and the screening.", "Spin–orbit coupling on Tl can narrow the gap by tenths of an eV or more where its p or d states form a band edge, above all a degenerate one."], "structure": {"cell": {"a": 8.023, "c": 7.027}, "sites": [["Tl", "4a", 0, 0, 0.25], ["Tl", "4b", 0, 0.5, 0.25], ["Se", "8h", 0.1802, 0.6802, 0]], "relaxed_in": "r²SCAN+rVV10", "starting_structure": "a measured one from the Crystallography Open Database"}, "values": {"band_gap_by_QSGW_in_eV": 0.96, "least_direct_gap_by_QSGW_in_eV": 1.65}, "notes_on_the_results": {"notes": ["Band gap by QSGW: 0.96 eV, indirect, from the zone-boundary point k = (1, 0, 0) to a point near k = (0.5, 0.5, 0.26). The least direct gap is 1.65 eV, at a point near k = (0.01, 0, 0.87). Here k is in the reciprocal axes of the conventional cell.", "Between the two edge states HSE06 gives a gap of 0.46 eV, one step of GW from it gives 0.84 and QSGW gives 0.96."], "on_the_method": {"caveats": ["The numerical error is about ±0.11 eV, its largest part from the first step's extrapolations."], "uncertainty_of_the_calculation": {"band gap": "0.11 eV"}}}, "run_times": {"this_calculation": ["Our DFT code, G₀W₀@HSE06 quasiparticle energies with their ground state, 5 runs (8 atoms): from 4.0 min (4 k-points, 1,162 bands, 165 eV screening cutoff) to 52 min (4 k-points, 2,227 bands, 260 eV screening cutoff) on 16 vCPUs, summing to 84 min.", "Our DFT code, G₀W₀@HSE06 quasiparticle energies with their ground state (8 atoms, 4 k-points, 571 bands, 100 eV screening cutoff): 2.7 min on 4 vCPUs (AMD EPYC)."]}}